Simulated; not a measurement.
{"step": "N2O* → NO* + N*", "covered_by": "(EtCp)*, 3 in the cell, or 1.9 a nm²", "abbreviations": {"EtCp": "ethylcyclopentadienyl, C7H9"}, "face": "Ru(0001)", "about": "Part of a network of reactions for the thermal atomic layer deposition of Ru on itself. The slab was cut from the crystal at rev-vdW-DF2's lattice (a = 2.711, c = 4.276 Å), and is 6.4 Å thick, with its lowest 50% of atoms held. In rev-vdW-DF2's tests of this slab with Cl, CO and an adatom, a finer k-mesh than the energies' moved an energy of adsorption by up to 0.01 eV (0.5%), a wider cell (where the site was the same) by 0.01 eV (0.6%), and more held layers by 0.07 eV (3.3%), where the percentages are of those energies' mean size.", "method": "Plane-wave PAW DFT in our DFT code. rev-vdW-DF2 made the structures and vibrations, from starts that learned potentials proposed, and r²SCAN+rVV10, optB88-vdW and RPBE are single points on those structures. optB88-vdW is close kin to rev-vdW-DF2, so their agreement shows little. RPBE has no dispersion, so it binds large fragments too weakly, to the slab and to each other. A star marks what is adsorbed. Energies are electronic, with no zero-point energy unless they say so. PET-MAD ran with D3 dispersion. The slab is Ru100, with its lowest 50 atoms held, in a cell of 1.59 nm² by 25 Å, with a dipole correction. Its k-mesh is 2×2 shifted for structures and 3×3 shifted for energies, which are extrapolated from a Gaussian smearing of 0.2 eV. Each energy had a search for lower electronic states. rev-vdW-DF2's also tested for a magnet, and the other methods have spin only where it found one. In a bond or a structure the slab's atoms are marked (s) and the layer's (l), and z is from the slab's highest atom under the layer alone. Atoms count as bonded within 1.22 times the sum of their covalent radii plus 0.1 Å, and hollows of different stacking aren't told apart. Wavenumbers are with the slab held still, so by the reduced mass the stretch of a bond to one of its atoms is too low, by up to about half where that atom is much the lighter. The layer is held still too, so the stretch of a heavy atom's bond to one of its light atoms can be several times too low. The layer's copies are spectators, and whatever the equation names is added to them. Every structure has that same count, which stay whole on the slab but are arranged anew, and its energy is taken against the layer alone, as its own search arranged it, which needn't be the lowest way. What is added can squeeze the spectators into the rest of a small cell, which can cost more than on a wide face at this coverage. Only a metal atom that is added, bare or in a complex, may bond to spectators, and not if one of its ligands is their like. Any other bond to one counts as another species, and so as another step. Whether such a layer would form, or last at a process's temperature, isn't tested here. Each reactant and product is at its lowest found, in a cell of its own with the whole layer. But N2O* was sought by landing the free molecule, so a lower form may lie behind a barrier. A path may pass through such a form, and the values still count from the given one.", "the_layer_alone_in_rev-vdW-DF2": {"copies_by_their_bonds": {"C to 1 Ru (×4); C to 2 Ru": 2, "C to 1 Ru (×5)": 1}}, "search": "The learned potential PET-MAD began 18 scans and 40 guesses with the bonds half made, tried tops in 64 further arrangements of the spectators, and refined the lowest. DFT tried 3 of its lowest paths, and a lower one may exist. Moves between sites, of the spectators too, are taken to be faster than the step.", "known_errors": ["Against 15 barriers of small molecules on Ru, Rh, Ir and NiAl, derived from measurements (three are those of functionals that match molecular beams, one of them RPBE), the mean absolute error was 0.41 eV (46% of the mean size) in rev-vdW-DF2, 0.50 (55%) in r²SCAN+rVV10, 0.35 (39%) in optB88-vdW and 0.16 (18%) in RPBE. On average rev-vdW-DF2 put the 7 from the gas 0.56 eV (77%) too low, the 5 splittings on the surface 0.29 eV (31%) too low and the 3 recombinations 0.28 eV (22%) too high. In rev-vdW-DF2, 29 differences between them of over 0.2 eV (0.87 on average) were 58% off, and 86% had the right sign. So rev-vdW-DF2 missed our pass mark (0.2 eV and 25%, with differences under 50% off and 85% right in sign). RPBE met it. Trends between faces are barely tested. No measured case had a halogen, a precursor or a large ligand, or was on Mo or a silicide.", "That check is of clean faces. Among spectators only two values were checked, water's binding among O on Ru and CO's barrier to burning among O on Rh (with 0.44 of a layer, against the measured 0.5), and the mean absolute error was 0.18 eV (20% of the mean size) in rev-vdW-DF2, 0.33 (37%) in r²SCAN+rVV10, 0.18 (21%) in optB88-vdW and 0.27 (30%) in RPBE. These are too few for a pass.", "A lower arrangement may exist. A fragment that is no step's reactant has seldom had such a start.", "Of 161 random states and tops on covered faces, a search twice as long from another seed found one lower by over 0.1 eV for 29 (18%), by 1.12 eV at most, and only a higher one for 25. It found one for 1 of the 2 that had none.", "In 14 random cases with no spin in the narrower cells, VASP's r²SCAN+rVV10 gave the saddles' heights over their two ends within 0.008 eV of this program's on average (1.0% of their mean size), and 0.04 eV at worst."], "outcome": "The top is a saddle that was converged on DFT's forces, with a negative curvature along its mode. DFT relaxations from its two sides gave the structures before and after it. Those could stop at 0.05 eV/Å, so either may be a shelf and no true minimum.", "top_above_the_reactants_eV": {"covered": {"rev-vdW-DF2": 0.15, "r²SCAN+rVV10": 0.19, "optB88-vdW": 0.14, "RPBE": 0.13, "range": "0.06 eV, 39% of their mean size (0.05 eV without RPBE)"}}, "top_above_the_free_molecule_eV": {"covered": {"rev-vdW-DF2": -1.44, "r²SCAN+rVV10": -1.67, "optB88-vdW": -1.43, "RPBE": 0.04, "range": "1.71 eV, 149% of their mean size (0.24 eV without RPBE)", "signs": "differ, but only by RPBE's"}, "clean": {"rev-vdW-DF2": -1.18, "r²SCAN+rVV10": -1.37, "optB88-vdW": -1.15, "RPBE": -0.15}}, "top_above_the_products_eV": {"covered": {"rev-vdW-DF2": 2.04, "r²SCAN+rVV10": 2.03, "optB88-vdW": 2.04, "RPBE": 2.74, "range": "0.71 eV, 32% of their mean size (0.01 eV without RPBE)"}, "clean": {"rev-vdW-DF2": 2.23, "r²SCAN+rVV10": 2.34, "optB88-vdW": 2.22, "RPBE": 2.25}}, "reaction_energy_eV": {"covered": {"rev-vdW-DF2": -1.89, "r²SCAN+rVV10": -1.84, "optB88-vdW": -1.9, "RPBE": -2.62, "range": "0.78 eV, 38% of their mean size (0.06 eV without RPBE)", "signs": "agree"}}, "rise_of_the_top_from_the_clean_face_eV": {"rev-vdW-DF2": -0.26, "r²SCAN+rVV10": -0.3, "optB88-vdW": -0.28, "RPBE": 0.19, "range": "0.49 eV, 190% of their mean size (0.04 eV without RPBE)", "signs": "differ, but only by RPBE's"}, "entrance": "PET-MAD pressed the molecule through the layer onto the slab and lifted it off in several ways, and DFT relaxed only the highest point of the lowest one or two, with the height of its centre held and springs that keep its bonds from stretching far, which can raise it. A point whose layer then moved by over 0.8 Å is passed over, so the easiest way in may be lower. It lay 6.6 Å from the slab, and at 0.04 eV against the free molecule in rev-vdW-DF2. So no clear barrier over the gas was seen, but the potential may hide one further in. The layer moved by up to 0.4 Å in that relaxation, so a point further in may lie higher.", "rates": {"about": "By transition-state theory, at kT/h over the highest in free energy of the top and the two sides, with no tunnelling, diffusion or count of equivalent paths. Where two fragments meet, a constant is per site, and is to be multiplied by both coverages. The adsorbate's atoms vibrate harmonically on a rigid slab, with imaginary modes and those under 50 cm⁻¹ raised to that, which understates the entropy of what is loosely bound. They leave out the layer's own vibrations and the entropy of its arrangements.", "°C": [200, 300, 400], "forward": {"rev-vdW-DF2_zero_point_change_to_the_top_eV": -0.02, "rev-vdW-DF2_prefactor_over_the_top_at_300_°C_per_s": "6.3e+12", "log10_rate_constant_per_s": {"rev-vdW-DF2": [11.4, 11.7, 11.9], "r²SCAN+rVV10": [11.0, 11.3, 11.6], "optB88-vdW": [11.5, 11.8, 12.0], "RPBE": [11.7, 11.9, 12.1], "range": [0.7, 0.6, 0.5], "range_without_RPBE": [0.5, 0.5, 0.4]}}, "backward": {"rev-vdW-DF2_zero_point_change_to_the_top_eV": -0.03, "rev-vdW-DF2_prefactor_over_the_top_at_300_°C_per_s": "4.7e+12", "log10_rate_constant_per_s": {"rev-vdW-DF2": [-8.7, -5.0, -2.3], "r²SCAN+rVV10": [-8.6, -4.9, -2.2], "optB88-vdW": [-8.7, -5.0, -2.3], "RPBE": [-16.2, -11.1, -7.6], "range": [7.6, 6.2, 5.4], "range_without_RPBE": [0.1, 0.1, 0.1]}}, "from_the_gas": {"about": "Of an ideal gas that is trapped at every collision, and then either leaves or takes this step, on 15 sites a nm². It assumes a free way to where the path begins, which may be a ready hole in the layer, so the real chance may be orders of magnitude lower.", "collisions_per_site_and_s_at_10_Pa": [12000.0, 11000.0, 10000.0], "log10_chance_per_collision_if_the_way_in_is_free": {"rev-vdW-DF2": [0.0, 0.0, 0.0], "r²SCAN+rVV10": [0.0, 0.0, 0.0], "optB88-vdW": [0.0, 0.0, 0.0], "RPBE": [-4.2, -4.1, -4.0], "range": [4.2, 4.1, 4.0], "range_without_RPBE": [0.0, 0.0, 0.0]}}}, "in_rev-vdW-DF2": {"apart": {"N2O*": "N to 3 Ru; N to 1 Ru; O to 1 Ru", "N*": "N to 3 Ru", "NO*": "N to 3 Ru"}, "along_the_path": {"before": {"eV_against_the_top_on_the_structures_mesh": -0.14, "parting_N1–N2_Å": 1.38, "bonded": "N to 3 Ru; N to 1 Ru; O to 1 Ru"}, "top": {"eV_against_the_top_on_the_structures_mesh": 0.0, "parting_N1–N2_Å": 1.7, "bonded": "N to 3 Ru; N to 1 Ru; O to 1 Ru"}, "after": {"eV_against_the_top_on_the_structures_mesh": -1.6, "parting_N1–N2_Å": 2.87, "bonded": "N to 3 Ru (×2); O to 1 Ru"}}, "at_the_top": {"bonds_to_the_slab_Å": {"N1–Ru(s)": [1.95, 2.02, 2.04], "N2–Ru(s)": [2.08], "O3–Ru(s)": [2.15]}, "own_bonds_Å": {"N1–N2": 1.7, "N2–O3": 1.3}, "bader_charge_e": -1.35, "bader_charges_e": {"N1": -0.74, "N2": -0.01, "O3": -0.6}, "work_function_eV": {"the_layer_alone": 3.76, "with_it": 3.81}, "wavenumbers_cm-1": "321i 189 225 336 390 462 507 604 1018", "to_the_nearest_spectators_Å": ["O3–H(l) 2.38", "O3–H(l) 2.51", "N2–H(l) 2.58"], "structure_Å": "N1 0.00 0.00 1.10; N2 -0.48 1.43 1.89; O3 -1.78 1.48 1.91; Ru(s) -1.30 -0.80 -0.12; Ru(s) 1.50 -0.75 -0.03; Ru(s) 0.09 1.65 -0.10; Ru(s) -2.57 1.62 -0.08; H(l) -3.13 3.35 2.48; H(l) -4.06 0.57 2.48; H(l) 0.68 3.66 2.45"}}, "notes": ["Some of the clean face's values are from a cell of another width."], "run_times": ["a search for a fragment's layers with the learned potential PET-MAD (244 atoms): 4,527 s on 16 vCPUs (AMD EPYC).", "anneals by molecular dynamics, and relaxations with a learned potential, and not DFT (148 atoms): 138 s on one shared H100.", "relaxations with a learned potential, and not DFT (148 atoms): 2 s on one shared H100.", "rev-vdW-DF2 relaxation of a slab in our DFT code, 4 runs (148 atoms): 525 to 856 s each on 16 vCPUs (AMD EPYC).", "rev-vdW-DF2 single point on a slab in our DFT code, with a search for lower electronic states, 4 runs (148 to 151 atoms): 71 to 3,113 s each on 16 vCPUs (AMD EPYC, Intel Xeon).", "a search for a fragment's poses with the learned potential PET-MAD (103 atoms): 631 s on 16 vCPUs (AMD EPYC).", "a search for a step's saddles with the learned potential PET-MAD, 2 runs (103 to 151 atoms): 449 to 1,464 s each on 16 vCPUs (Intel Xeon).", "a search for a fragment's poses among spectators with the learned potential PET-MAD (151 atoms): 1,243 s on 16 vCPUs (AMD EPYC).", "rev-vdW-DF2 search for a saddle and its ends in our DFT code, with the learned potential PET-MAD choosing the steps (151 atoms): 2,054 s on 16 vCPUs (AMD EPYC).", "r²SCAN+rVV10 single point on a slab in our DFT code, with a search for lower electronic states, 2 runs (148 to 151 atoms): 371 to 455 s each on 16 vCPUs (AMD EPYC, Intel Xeon).", "optB88-vdW single point on a slab in our DFT code, with a search for lower electronic states, 2 runs (148 to 151 atoms): 118 to 160 s each on 16 vCPUs (AMD EPYC).", "RPBE single point on a slab in our DFT code, with a search for lower electronic states, 2 runs (148 to 151 atoms): 72 to 97 s each on 16 vCPUs (AMD EPYC).", "rev-vdW-DF2 force constants of an adsorbate by finite differences in our DFT code (151 atoms): 792 s on 16 vCPUs (AMD EPYC)."]}